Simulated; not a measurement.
{"material": "amorphous C₅₄H₄₆ at 2.393 g/cm³", "family": "covalent amorphous films", "design": {"base": "C", "second": "H", "second_percent": 46, "third": null, "third_percent": 0, "fourth": null, "fourth_percent": 0, "packing": 102}, "nominal_atomic_percent": {"C": 54.0, "H": 46.0}, "method": "One cell of this glass, which learned potentials quenched from the melt and DFT then relaxed. One cell's values scatter about the glass's. Springs hindered gas molecules from forming while it was hot, and where there is Si they also hinder any O from bonding to C or H. The density is an input. So fast a quench leaves far more dangling bonds than a real film has, and the composition may really crystallise or unmix. VASP then calculated the cells in r²SCAN+rVV10 at one k-point, without spin. A cell counts as relaxed if no force is over 0.15 eV/Å. A learned potential proposes how the ions follow a strain or a field, and directions in which it slides are pinned. That can leave one cell's modulus a fifth too high. The moduli are Voigt's averages, an upper bound. Neighbours are counted within 0.4 Å of the sum of their covalent radii but not across four-membered rings, and their means are over the atoms other than hydrogen. The mean bond length averages each kind of bond's median, and leaves out bonds to hydrogen. The formation energy is from the elements' crystals and molecules, whose runs had their own cutoff and k-meshes, with no correction. The electrons' responses are plain r²SCAN's. The spectrum is of independent electrons on a finer mesh, with the empty bands raised by HSE06's shift. The index is at 633 nm, from ε∞ in a finite field, with that spectrum's dispersion. A defect's absorption can pull a cell's index below √ε∞.", "check_against_measurements": {"summary": "Against measurements on deposited films, at their measured densities, this method's mean error, and its root-mean-square error in a change, were: Young's modulus 15% high and 31% (9 cases, and 4 with no value); index 31% high and 76% (10 cases, and 7 with no value); dielectric constant κ 4% low and 23% (13 cases, and 1 with no value). Over amorphous materials of all sorts, they were 1% high and 2% for 50 bond lengths, and 1% high and 13% for 53 coordination numbers. The index did no better than predicting no change. No formation energy or thermal conductivity was compared.", "properties": {"Young's modulus": {"bar": "missed, with an error in a change of 31%, against a bar of 22% and 143% for predicting no change", "least_change_taken_as_resolved": "37%"}, "dielectric constant κ": {"bar": "missed, with an error in a change of 23%, against a bar of 15% and 40% for predicting no change", "least_change_taken_as_resolved": "27%"}, "mean bond length": {"bar": "missed, with an error in a change of 2.7% among films, against a bar of 2% and 22% for predicting no change", "least_change_taken_as_resolved": "4%"}, "mean coordination number": {"bar": "missed, with an error in a change of 13% (15% among films), against a bar of 10% and 69% for predicting no change", "least_change_taken_as_resolved": "17%"}}, "failed": {"refractive index": "an error in a change of 76%, against a bar of 3.5% and 18% for predicting no change"}}, "atoms_in_the_cell": {"C": 80, "H": 68}, "density_g_per_cm3": 2.393, "youngs_modulus_gpa": 365.209, "mean_coordination": 3.75, "mean_bond_length_angstrom": 1.503, "formation_energy_ev_per_atom": 0.239, "pressure_gpa": 30.497, "bulk_modulus_gpa": 262.877, "shear_modulus_gpa": 143.958, "failures": [], "structure_from_the_learned_potential": {"cubic_cell_side_angstrom": 8.939, "positions_angstrom": {"C": [[5.904, 3.45, 7.926], [6.137, 1.369, 6.707], [7.606, 3.205, 4.078], [8.116, 4.666, 6.584], [2.293, 7.34, 8.074], [0.635, 0.886, 6.128], [7.263, 0.747, 1.141], [0.805, 0.324, 2.646], [4.856, 0.925, 6.509], [3.287, 3.485, 2.968], [8.025, 7.465, 2.809], [4.556, 3.164, 3.696], [0.416, 5.32, 3.025], [8.271, 2.551, 5.27], [8.67, 0.896, 7.327], [5.005, 5.799, 8.732], [7.729, 1.827, 2.046], [2.574, 5.868, 7.795], [8.304, 8.684, 0.683], [6.852, 5.214, 2.946], [5.655, 6.87, 4.025], [3.376, 1.386, 8.709], [1.859, 2.168, 4.556], [5.532, 2.813, 2.769], [4.285, 8.104, 0.656], [4.827, 7.903, 4.336], [0.497, 8.711, 5.185], [6.19, 4.909, 8.252], [0.323, 8.91, 8.422], [7.928, 3.153, 6.623], [8.292, 5.859, 1.078], [5.023, 2.813, 1.462], [6.806, 2.264, 3.168], [3.637, 8.138, 3.732], [0.781, 4.397, 8.639], [6.914, 5.52, 7.077], [3.095, 5.5, 4.546], [2.907, 1.226, 4.983], [0.729, 2.043, 5.345], [7.115, 4.569, 4.312], [0.963, 2.927, 8.416], [4.312, 5.239, 0.973], [8.608, 2.354, 7.798], [3.298, 4.266, 0.558], [2.847, 7.697, 0.534], [3.838, 1.68, 5.862], [2.725, 0.066, 4.228], [5.58, 5.965, 3.018], [1.376, 2.278, 0.867], [0.831, 7.597, 7.987], [6.313, 0.998, 3.788], [4.047, 5.746, 7.534], [0.603, 5.016, 4.491], [2.941, 8.202, 6.974], [2.826, 1.91, 1.035], [7.181, 0.399, 7.147], [4.396, 0.311, 8.671], [8.079, 6.01, 2.534], [3.54, 3.126, 1.498], [1.003, 2.808, 2.306], [0.059, 8.205, 1.932], [7.052, 7.977, 6.518], [6.45, 2.839, 6.676], [0.359, 5.202, 7.376], [3.227, 5.041, 3.1], [1.704, 5.245, 6.671], [8.906, 6.634, 7.575], [0.095, 1.624, 2.734], [1.338, 8.647, 3.937], [2.052, 2.823, 3.353], [5.423, 7.15, 0.303], [8.737, 4.485, 0.855], [7.591, 6.821, 7.222], [2.082, 5.049, 0.095], [0.357, 4.113, 2.178], [3.618, 3.058, 6.195], [4.422, 5.525, 2.304], [8.216, 5.203, 5.146], [1.728, 5.714, 5.217], [4.323, 8.699, 7.271]], "H": [[6.026, 7.747, 6.335], [5.274, 1.919, 0.918], [6.174, 5.61, 6.282], [0.847, 7.517, 1.664], [4.859, 3.948, 4.379], [3.656, 3.874, 8.562], [8.43, 8.898, 4.815], [4.457, 2.294, 4.366], [2.303, 8.562, 0.869], [3.708, 4.887, 5.167], [6.551, 6.81, 4.603], [0.881, 3.981, 4.545], [4.969, 7.856, 7.243], [1.813, 5.73, 0.879], [1.551, 6.771, 5.203], [7.47, 6.212, 0.509], [4.435, 8.443, 1.682], [0.803, 1.388, 0.845], [1.158, 6.061, 2.713], [6.905, 0.161, 8.157], [7.028, 7.817, 2.606], [2.555, 1.121, 8.064], [8.366, 3.551, 3.24], [7.839, 2.688, 1.419], [5.987, 6.974, 1.211], [7.901, 2.367, 8.602], [0.175, 6.465, 0.759], [3.833, 2.198, 8.193], [3.286, 7.447, 2.986], [4.875, 3.194, 8.022], [1.713, 0.455, 2.096], [7.725, 1.611, 5.296], [8.059, 6.273, 5.208], [6.017, 3.261, 5.787], [0.448, 7.761, 5.694], [5.082, 8.527, 5.16], [6.107, 7.636, 8.569], [7.449, 7.995, 5.517], [1.385, 7.594, 3.665], [5.615, 0.527, 3.112], [6.739, 4.431, 2.205], [2.265, 0.088, 6.764], [3.198, 3.193, 7.171], [4.349, 6.433, 6.758], [2.965, 1.188, 1.841], [1.219, 0.466, 8.726], [6.816, 1.25, 0.307], [1.753, 2.731, 7.709], [4.236, 4.802, 7.082], [8.203, 7.635, 3.85], [7.101, 0.285, 3.976], [6.45, 0.167, 1.563], [4.501, 3.654, 6.136], [5.371, 0.747, 8.77], [2.887, 3.433, 5.509], [5.529, 3.631, 0.949], [5.794, 1.208, 4.69], [6.83, 4.867, 0.153], [2.388, 5.324, 2.51], [6.386, 2.865, 8.683], [2.937, 7.63, 6.06], [3.581, 6.437, 4.657], [6.197, 4.637, 4.874], [7.715, 7.858, 0.325], [8.842, 1.69, 3.77], [1.96, 4.208, 6.622], [2.617, 6.941, 1.263], [7.921, 3.839, 0.565]]}}, "structure_relaxed_by_dft": {"cubic_cell_side_angstrom": 8.939, "positions_angstrom": {"C": [[5.908, 3.462, 7.95], [6.123, 1.387, 6.719], [7.603, 3.201, 4.098], [8.115, 4.674, 6.581], [2.31, 7.335, 8.083], [0.604, 0.888, 6.121], [7.243, 0.751, 1.13], [0.781, 0.329, 2.638], [4.849, 0.928, 6.519], [3.286, 3.486, 2.953], [8.01, 7.465, 2.804], [4.531, 3.117, 3.708], [0.412, 5.339, 3.013], [8.258, 2.55, 5.31], [8.65, 0.897, 7.324], [5.02, 5.818, 8.727], [7.698, 1.839, 2.037], [2.59, 5.87, 7.79], [8.297, 8.691, 0.67], [6.847, 5.201, 2.934], [5.657, 6.868, 4.026], [3.362, 1.386, 8.707], [1.851, 2.157, 4.534], [5.516, 2.77, 2.783], [4.286, 8.119, 0.67], [4.835, 7.904, 4.338], [0.508, 8.702, 5.181], [6.195, 4.924, 8.271], [0.325, 8.915, 8.412], [7.923, 3.156, 6.64], [8.304, 5.882, 1.066], [5.022, 2.797, 1.464], [6.796, 2.254, 3.178], [3.641, 8.138, 3.725], [0.791, 4.405, 8.617], [6.926, 5.521, 7.085], [3.109, 5.496, 4.535], [2.907, 1.229, 4.979], [0.733, 2.046, 5.356], [7.106, 4.577, 4.315], [0.958, 2.928, 8.426], [4.326, 5.24, 0.957], [8.605, 2.355, 7.806], [3.315, 4.263, 0.539], [2.849, 7.695, 0.544], [3.816, 1.673, 5.891], [2.724, 0.069, 4.206], [5.579, 5.964, 3.002], [1.369, 2.284, 0.877], [0.839, 7.592, 7.995], [6.327, 0.974, 3.796], [4.066, 5.755, 7.524], [0.601, 5.018, 4.484], [2.947, 8.179, 6.974], [2.814, 1.908, 1.038], [7.168, 0.406, 7.145], [4.388, 0.316, 8.672], [8.075, 6.008, 2.519], [3.546, 3.121, 1.492], [0.969, 2.814, 2.321], [0.04, 8.209, 1.925], [7.047, 7.979, 6.502], [6.446, 2.858, 6.697], [0.376, 5.206, 7.356], [3.231, 5.033, 3.088], [1.719, 5.251, 6.656], [8.918, 6.642, 7.562], [0.063, 1.628, 2.727], [1.332, 8.654, 3.913], [2.044, 2.813, 3.334], [5.437, 7.172, 0.315], [8.759, 4.514, 0.825], [7.586, 6.831, 7.237], [2.098, 5.047, 0.082], [0.404, 4.145, 2.122], [3.615, 3.064, 6.202], [4.42, 5.535, 2.284], [8.21, 5.206, 5.143], [1.738, 5.711, 5.2], [4.325, 8.697, 7.274]], "H": [[6.022, 7.745, 6.305], [5.285, 1.934, 0.887], [6.167, 5.58, 6.303], [0.838, 7.529, 1.664], [4.85, 3.844, 4.437], [3.666, 3.874, 8.542], [8.443, 8.925, 4.822], [4.392, 2.197, 4.296], [2.291, 8.554, 0.882], [3.738, 4.889, 5.151], [6.543, 6.797, 4.617], [0.861, 3.981, 4.55], [4.991, 7.864, 7.27], [1.822, 5.73, 0.864], [1.565, 6.771, 5.176], [7.493, 6.232, 0.475], [4.435, 8.474, 1.695], [0.793, 1.396, 0.858], [1.148, 6.096, 2.721], [6.885, 0.153, 8.148], [7.001, 7.796, 2.618], [2.553, 1.109, 8.051], [8.382, 3.487, 3.388], [7.806, 2.709, 1.421], [6.0, 6.987, 1.224], [7.902, 2.374, 8.617], [0.19, 6.496, 0.769], [3.823, 2.197, 8.197], [3.299, 7.452, 2.964], [4.883, 3.201, 8.049], [1.681, 0.457, 2.076], [7.697, 1.615, 5.325], [8.06, 6.275, 5.204], [6.028, 3.293, 5.804], [0.452, 7.748, 5.685], [5.076, 8.529, 5.17], [6.128, 7.665, 8.586], [7.435, 8.013, 5.495], [1.378, 7.596, 3.655], [5.565, 0.532, 3.165], [6.761, 4.402, 2.206], [2.272, 0.061, 6.751], [3.199, 3.202, 7.179], [4.358, 6.435, 6.735], [2.958, 1.18, 1.841], [1.217, 0.483, 8.709], [6.79, 1.246, 0.295], [1.757, 2.717, 7.728], [4.258, 4.805, 7.081], [8.199, 7.626, 3.848], [7.131, 0.26, 3.878], [6.443, 0.164, 1.571], [4.516, 3.632, 6.141], [5.364, 0.746, 8.766], [2.921, 3.466, 5.499], [5.561, 3.659, 1.051], [5.908, 1.154, 4.761], [6.831, 4.885, 0.179], [2.386, 5.329, 2.51], [6.394, 2.873, 8.704], [2.966, 7.587, 6.068], [3.602, 6.433, 4.636], [6.18, 4.677, 4.871], [7.713, 7.866, 0.295], [8.79, 1.656, 3.761], [1.991, 4.216, 6.611], [2.628, 6.928, 1.27], [7.925, 3.874, 0.557]]}}, "run_times": ["melt and quenches on learned NEPs in LAMMPS, and an anneal on PET-MAD-S 1.6, 6 runs (147 to 148 atoms): 9,344 to 12,452 s each on 4 vCPUs (AMD EPYC).", "r²SCAN+rVV10 relaxation in VASP, 5 runs (147 to 148 atoms): 277 to 862 s each on 16 vCPUs (AMD EPYC, Intel Xeon).", "r²SCAN response to a field in VASP, with no result, 3 runs: 173 to 2,237 s each on 16 vCPUs (AMD EPYC).", "r²SCAN+rVV10 elastic constants in VASP, 5 runs (147 to 148 atoms): 660 to 2,408 s each on 16 vCPUs (AMD EPYC, Intel Xeon).", "HSE06 levels in VASP, 4 runs (147 to 148 atoms): 81 to 290 s each on 16 vCPUs (AMD EPYC).", "r²SCAN optical spectrum in VASP, 4 runs (147 to 148 atoms): 308 to 1,602 s each on 16 vCPUs (AMD EPYC, Intel Xeon).", "r²SCAN response to a field in VASP (148 atoms): 991 s on 16 vCPUs (AMD EPYC).", "r²SCAN+rVV10 force constants in VASP (148 atoms): 412 s on 16 vCPUs (AMD EPYC)."]}